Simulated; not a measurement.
{"formula": "TlInTe2", "space_group": "I4/mcm", "property": "the elastic constants, and the bulk, shear and Young's moduli, in a hybrid", "method": {"name": "small strains in a hybrid, starting from the crystal as relaxed in HSEsol", "program": "dft", "run_in": "HSEsol", "as_run": ["The DFT code strained the relaxed crystal in HSEsol. Its stresses are corrected for a coarse k-mesh by runs of r²SCAN."], "in_general": "The crystal is strained slightly along each independent direction, in the hybrid that relaxed it and its own magnetic order. Each cell's atoms are relaxed on a coarse k-mesh, and r²SCAN's change of stress on a fine one corrects for that, except in a magnetic or correlated insulator, or where a strain nearly closes r²SCAN's gap. The moduli are Hill's means at 0 K. The DFT code relaxes the crystal and each strained cell's atoms, and gives the stresses. Our own scripts combine them and fit the constants."}, "notes": ["The DFT code strained the relaxed crystal in HSEsol. Its stresses are corrected for a coarse k-mesh by runs of r²SCAN."], "structure": {"cell": {"a": 8.442, "c": 7.163}, "sites": [["Tl", "4a", 0, 0, 0.25], ["In", "4b", 0, 0.5, 0.25], ["Te", "8h", 0.1803, 0.6803, 0]], "relaxed_in": "HSEsol", "starting_structure": "a measured one from the Crystallography Open Database"}, "values": {"bulk_modulus_in_GPa": 26, "shear_modulus_in_GPa": 16, "Young's_modulus_in_GPa": 40}, "notes_on_the_results": {"notes": ["Elastic constants in GPa (atoms relaxed under strains of about 1%, x along a and y in the plane of a and b): C₁₁ = 40.8, C₁₂ = 16.5, C₁₃ = 15.1, C₃₃ = 65.2, C₄₄ = 16.4, C₆₆ = 15.0.", "A polycrystal, by Hill's mean: bulk modulus 26.2 GPa, shear modulus 15.9 GPa, Young's modulus 39.7 GPa, Poisson's ratio 0.25.", "Held at the hybrid's lattice and not its own, and with its atoms relaxed, r²SCAN gives a bulk modulus of 32.4 GPa and a shear modulus of 17.5 GPa."]}, "run_times": {"this_calculation": ["r²SCAN relaxation in a fixed cell for the elastic constants, 5 runs (8 atoms, 192 k-points): from 13 s (3 steps) to 51 s (5 steps) on 16 vCPUs, summing to 2.5 min.", "HSEsol relaxation in a fixed cell for the elastic constants, 4 runs (8 atoms, 32 k-points): from 63 s (4 steps) to 3.6 min (5 steps) on 16 vCPUs, summing to 9.0 min.", "r²SCAN single point for the elastic constants, 8 runs (8 atoms): from 9 s (32 k-points) to 14 s (192 k-points) on 4 vCPUs, summing to 85 s.", "Together these used 3.1 vCPU-hours."]}}